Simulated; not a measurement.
{"step": "C2* → 2 C*", "face": "Al₃Ti(110)", "about": "Part of a network of reactions for the thermal atomic layer deposition of Al3Ti on itself. The slab was cut from the crystal at rev-vdW-DF2's lattice (a = 3.833, c = 8.610 Å), and is 8.1 Å thick, with its lowest 57% of atoms held and Al outermost. In rev-vdW-DF2 it had the lowest surface energy of 23 endings of 9 low-index faces that aren't polar, each in its smallest cell, at chemical potentials midway between those of the film's equilibria with its two neighbouring solids. In rev-vdW-DF2's tests of this slab with Cl, CO and an adatom, a finer k-mesh than the energies' moved an energy of adsorption by up to 0.03 eV (1.9%), a wider cell (where the site was the same) by 0.007 eV (0.5%), and more held layers by 0.07 eV (4.5%), where the percentages are of those energies' mean size.", "method": "Plane-wave PAW DFT in our DFT code. rev-vdW-DF2 made the structures and vibrations, from starts that learned potentials proposed, and r²SCAN+rVV10, optB88-vdW and RPBE are single points on those structures. optB88-vdW is close kin to rev-vdW-DF2, so their agreement shows little, and RPBE has no dispersion, so it binds large fragments too weakly. A star marks what is adsorbed. Each fragment is alone in its cell on a clean face, where a film that grows is crowded and rough. Energies are electronic, with no zero-point energy unless they say so. The slab is Al66Ti18, with its lowest 48 atoms held, in a cell of 1.40 nm² by 22.5 Å, with a dipole correction. Its k-mesh is 2×2 shifted for structures and 3×3 shifted for energies, which are extrapolated from a Gaussian smearing of 0.2 eV. Each energy had a search for lower electronic states. rev-vdW-DF2's also tested for a magnet, and the other methods have spin only where it found one. Wavenumbers are with the slab held still, so by the reduced mass the stretch of a bond to one of its atoms is too low, by up to about half where that atom is much the lighter. Reactants and products are each at their lowest found, and apart, from runs that aren't among those timed here. Atoms count as bonded within 1.22 times the sum of their covalent radii plus 0.1 Å, and hollows of different stacking aren't told apart.", "search": "The learned potential PET-MAD began 18 scans and 40 guesses with the bonds half made, and refined the lowest, which it also tried at 24 other places. Another learned potential climbed from 32 copies of the lowest tops. DFT tried 2 of the lowest paths, and a lower one may exist. Moves between sites and conformers are taken to be faster than the step. One calculator jumped between all these structures, which is the likely cause of any warning on its trajectory's energy.", "known_errors": ["Against 15 barriers of small molecules on Ru, Rh, Ir and NiAl, derived from measurements (three are those of functionals that match molecular beams, one of them RPBE), the mean absolute error was 0.41 eV (46% of the mean size) in rev-vdW-DF2, 0.50 (55%) in r²SCAN+rVV10, 0.35 (39%) in optB88-vdW and 0.16 (18%) in RPBE. On average rev-vdW-DF2 put the 7 from the gas 0.56 eV (77%) too low, the 5 splittings on the surface 0.29 eV (31%) too low and the 3 recombinations 0.28 eV (22%) too high. In rev-vdW-DF2, 29 differences between them of over 0.2 eV (0.87 on average) were 58% off, and 86% had the right sign. So rev-vdW-DF2 missed our pass mark (0.2 eV and 25%, with differences under 50% off and 85% right in sign). RPBE met it. Trends between faces are barely tested. No measured case had a halogen, a precursor or a large ligand, or was on Mo or a silicide.", "No measured case had B, Si, P, a bare cluster or a C–C scission, and the error in an energy of formation grows with each atom.", "A random 162 steps were searched again on PET-MAD alone, about three times as hard and from another seed. In rev-vdW-DF2 its top was over 0.1 eV lower (about 14% of a typical barrier) in 24, and that much higher in 11. Only 10 of the lower ones were converged saddles that lead to the products, and those were at most 0.5 eV lower.", "As a test of the program alone, VASP made r²SCAN+rVV10 single points on the same structures for 1099 steps of smaller fragments without spin. Its barriers differed from our DFT code's by a mean 0.004 eV (0.6% of their mean size), and by at most 0.03."], "outcome": "The top is a saddle that was converged on DFT's forces, with a negative curvature along its mode. DFT relaxations from its two sides gave the structures before and after it. Those could stop at 0.05 eV/Å, so either may be a shelf and no true minimum.", "top_above_the_reactants_eV": {"rev-vdW-DF2": 1.35, "r²SCAN+rVV10": 1.41, "optB88-vdW": 1.25, "RPBE": 1.49, "range": "0.24 eV, 17% of their mean size (0.16 eV without RPBE)"}, "reaction_energy_eV": {"rev-vdW-DF2": 0.69, "r²SCAN+rVV10": 0.65, "optB88-vdW": 0.61, "RPBE": 0.84, "range": "0.23 eV, 33% of their mean size (0.08 eV without RPBE)", "signs": "agree"}, "rates": {"about": "By transition-state theory, at kT/h over the highest in free energy of the top and the two sides, with no tunnelling, diffusion or count of equivalent paths. Where two fragments meet, a constant is per site, and is to be multiplied by both coverages. The adsorbate's atoms vibrate harmonically on a rigid slab, with imaginary modes and those under 50 cm⁻¹ raised to that, which understates the entropy of what is loosely bound.", "°C": [200, 300, 400], "forward": {"rev-vdW-DF2_zero_point_change_to_the_top_eV": -0.02, "rev-vdW-DF2_prefactor_over_the_top_at_300_°C_per_s": "3.9e+12", "log10_rate_constant_per_s": {"rev-vdW-DF2": [-1.6, 0.8, 2.6], "r²SCAN+rVV10": [-2.3, 0.3, 2.1], "optB88-vdW": [-0.5, 1.8, 3.4], "RPBE": [-3.0, -0.3, 1.6], "range": [2.5, 2.1, 1.8], "range_without_RPBE": [1.8, 1.5, 1.3]}}, "backward": {"rev-vdW-DF2_zero_point_change_to_the_top_eV": -0.02, "rev-vdW-DF2_prefactor_over_the_top_at_300_°C_per_s": "7.0e+12", "log10_rate_constant_per_s": {"rev-vdW-DF2": [5.9, 7.1, 8.0], "r²SCAN+rVV10": [4.9, 6.3, 7.3], "optB88-vdW": [6.2, 7.4, 8.2], "RPBE": [6.1, 7.3, 8.2], "range": [1.3, 1.1, 0.9], "range_without_RPBE": [1.3, 1.1, 0.9]}}}, "in_rev-vdW-DF2": {"apart": {"C2*": "C to 2 Al and 1 Ti (×2)", "C*": "C to 3 Al and 1 Ti"}, "along_the_path": {"before": {"eV_against_the_top_on_the_structures_mesh": -1.39, "parting_C1–C2_Å": 1.4, "bonded": "C to 2 Al and 1 Ti (×2)"}, "top": {"eV_against_the_top_on_the_structures_mesh": 0.0, "parting_C1–C2_Å": 2.23, "bonded": "C to 2 Al and 1 Ti (×2)"}, "after": {"eV_against_the_top_on_the_structures_mesh": -0.1, "parting_C1–C2_Å": 2.73, "bonded": "C to 2 Al and 1 Ti (×2)"}}, "at_the_top": {"bonds_to_the_slab_Å": {"C1–Al(s)": [1.94, 1.94], "C1–Ti(s)": [1.95], "C2–Al(s)": [1.94, 1.94], "C2–Ti(s)": [1.95]}, "bader_charge_e": -3.77, "bader_charges_e": {"C1": -1.89, "C2": -1.89}, "work_function_eV": {"clean": 4.3, "with_it": 4.32}, "d_band_centre_of_the_bonded_atoms_when_clean_eV": 1.23, "largest_move_of_a_slab_atom_Å": 0.27, "wavenumbers_cm-1": "236 451 537 552 555 579", "structure_Å": "C1 0.00 0.00 0.49; C2 0.00 2.23 0.49; Ti(s) 0.00 1.11 -1.11; Al(s) -1.49 -1.19 0.17; Al(s) 1.49 -1.19 0.16; Al(s) 1.50 3.42 0.16; Al(s) -1.49 3.42 0.16"}}, "doubts": ["Some of these results are doubtful; see the notes after them."], "notes_on_the_results": {"doubts": ["On a rigid slab the saddle has no imaginary mode, so its lowest one is left out of the rates."]}, "run_times": ["a search for a fragment's poses with the learned potential PET-MAD (86 atoms): 151 s on 16 vCPUs (AMD EPYC).", "a search for a step's saddles with the learned potential PET-MAD (86 atoms): 488 s on 16 vCPUs (AMD EPYC).", "rev-vdW-DF2 search for a saddle and its ends in our DFT code, with the learned potential PET-MAD choosing the steps (86 atoms): 987 s on 16 vCPUs (Intel Xeon).", "rev-vdW-DF2 relaxation of a slab in our DFT code (84 atoms): 22 s on 16 vCPUs (AMD EPYC).", "rev-vdW-DF2 single point on a slab in our DFT code, with a search for lower electronic states, 3 runs (84 to 86 atoms): 23 to 285 s each on 16 vCPUs (AMD EPYC).", "r²SCAN+rVV10 single point on a slab in our DFT code, with a search for lower electronic states, 2 runs (84 to 86 atoms): 110 to 195 s each on 16 vCPUs (AMD EPYC, Intel Xeon).", "optB88-vdW single point on a slab in our DFT code, with a search for lower electronic states, 2 runs (84 to 86 atoms): 43 to 86 s each on 16 vCPUs (AMD EPYC, Intel Xeon).", "RPBE single point on a slab in our DFT code, with a search for lower electronic states, 2 runs (84 to 86 atoms): 21 to 31 s each on 16 vCPUs (AMD EPYC).", "searches for saddles and their ends with a learned potential, and not DFT (86 atoms): 17 s on one shared H100.", "rev-vdW-DF2 force constants of an adsorbate by finite differences in our DFT code (86 atoms): 101 s on 16 vCPUs (AMD EPYC)."]}